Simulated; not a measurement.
{"formula": "Cs2PbCd2Te4", "space_group": "C2/m", "property": "refractive index and optical absorption", "method": {"name": "r²SCAN+rVV10 by independent particles, moved to HSE06's gap, without excitons, local fields, phonons or spin–orbit coupling", "program": "dft", "known_error": "In our tests on 54 crystals with direct gaps over 1.2 eV, it missed the refractive index measured below the gap by 3% on average, while Abbe numbers were about a quarter too high, and absorption near the edge was often only half the measured."}, "notes": ["If p, d or f levels of Pb and Te form a band edge, spin–orbit coupling mixes them, which can brighten a weak or forbidden transition, though not one that parity forbids, and can shrink the spread between polarisations.", "The onsets share the error of HSE06's gap. In our tests on 56 compounds of Tl, Pb or Bi, HSE06 without spin–orbit coupling missed the measured gap by 0.5 eV on average, and was usually too wide.", "Coordinates of k are in the reciprocal axes of the conventional cell.", "The remaining notes are on the crystal's structure and ground state.", "Without spin–orbit coupling, the gap in r²SCAN+rVV10 of a compound of Pb, Bi or Po can be far wider than the real one, as it is in PbTe and Bi₂Te₃.", "With spin–orbit coupling a gap in r²SCAN+rVV10 is usually too narrow, so it needn't be nearer the real one than the gap without."], "caution": "Some of these results are doubtful; see the notes after them.", "structure": {"cell": {"a": 17.379, "b": 4.684, "c": 8.93, "beta": 108.76}, "sites": [["Cs", "4i", 0.1288, 0, 0.553], ["Pb", "2a", 0, 0, 0], ["Cd", "4i", 0.3309, 0, 0.0247], ["Te", "4i", 0.2021, 0, 0.1763], ["Te", "4i", 0.4851, 0, 0.2442]], "relaxed_in": "r²SCAN+rVV10", "starting_structure": "a calculated one from the Alexandria database"}, "values": {"refractive_index_at_long_wavelengths": 2.66, "electronic_permittivity": 7.06, "refractive_index_at_589_nm": 3.01, "refractive_index_at_589_nm_by_polarisation": {"at 6° from c": 2.89, "along b": 3.06, "nearly perpendicular to the bc plane": 3.07}, "birefringence_at_long_wavelengths": 0.099, "birefringence_at_589_nm": 0.178, "abbe_number": null, "onset_of_direct_absorption_at_1_per_μm_eV": 2.42, "onset_above_band_gap_eV": 0.56, "onset_of_direct_absorption_at_10_per_μm_eV": 3.01, "direct_absorption_at_589_nm_per_μm": 0, "efficiency_of_an_ideal_solar_cell_0.5_μm_thick_by_direct_absorption_percent": 11.2}, "ground_state": {"method": "r²SCAN+rVV10", "program": "dft", "energy_above_hull_meV_per_atom": 0, "magnetic_order": "none"}, "notes_on_the_results": {"notes": ["Every transition is moved up by 0.37 eV, which makes the least direct gap 2.12 eV, as in HSE06. The band gap in HSE06 is 1.87 eV, and without phonons nothing is absorbed between the two.", "The transition across r²SCAN+rVV10's least direct gap, at a point near k = (0, 0.12, 0.5), is weak: its Kane energy 2|p|²/m is 0.01 eV, as a mean over polarisations. The first transition at that point whose mean Kane energy is 1 eV or more lies 1.23 eV higher.", "Direct absorption that is under 1 per μm, but can still matter in a thick piece, begins at the least direct gap of 2.12 eV.", "Some polarisation reaches 1 per μm at 2.39 eV, and at 2.49 eV all of them do, a spread of 0.10 eV. The first polarisation lies at 19° from a and the last nearly perpendicular to the ab plane, 68° apart.", "Up to 9 eV, the mean ε₂, smoothed by 0.1 eV, has a peak of 15 at 3.9 eV.", "The mean index rises by 0.3964 from 656 to 486 nm, for an Abbe number of 5.1, which doesn't count, since the crystal absorbs at or near those wavelengths.", "Sunlight (AM1.5G) offers 17.8 mA/cm² above the band gap of 1.87 eV, of which a film 500 nm thick on a mirror, with no reflection at its front, absorbs 7.9 by direct transitions. With only the radiative loss of a perfect absorber with that gap, a film's efficiency would be 11.2%.", "Spin–orbit coupling, which is left out, narrows the least direct gap by 0.34 eV, and may move the onsets by as much. The absorption at 589 nm could then be much stronger. A solar cell's efficiency could be far from this one."]}, "run_times": {"this_property": ["HSE06 single point with band energies (9 atoms, 48 k-points, bands at 5 k-points): 43 s on 16 vCPUs (Intel Xeon).", "r²SCAN+rVV10 single point with independent-particle optics (9 atoms, 60 k-points, 30-point k-mesh for the optics, 127 bands, k·p interpolation between the k-points): 66 s on 4 vCPUs (AMD EPYC).", "r²SCAN+rVV10 single point with independent-particle optics (9 atoms, 60 k-points, 1 k-point for the optics, 20 empty bands): 37 s on 4 vCPUs (AMD EPYC).", "Together these used 18 vCPU-minutes."]}}